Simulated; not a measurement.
{"formula": "InSnSe2", "space_group": "R-3m", "property": "Bader charges", "method": {"name": "r²SCAN+rVV10, with Bader's analysis of the density", "program": "our DFT code", "known_error": "In our tests on over 100 crystals, our DFT code's and VASP's mean charges of an element differed by 0.01 e in the median, and by about 0.3 e at most, in perchlorates, where our DFT code's match a calculation with all the electrons."}, "notes": ["A Bader charge is not an oxidation state: in a salt it's usually smaller, and in an alloy it also counts how the atoms share the space.", "Our own script averages the atoms' charges, and gives any maximum of the density on a bond between two like atoms of a non-metal or metalloid to those atoms.", "Electrons between the atoms, as in an electride, count as an atom's unless the density has a maximum there.", "The values leave out spin–orbit coupling."], "values": {"mean_charges_e": {"In": 0.88, "Sn": 0.9, "Se": -0.89}, "mean_basin_volumes_Å3": {"In": 21.2, "Sn": 23.1, "Se": 29.3}}, "structure": {"cell": {"a": 4.161, "c": 20.591}, "sites": [["In", "3a", 0, 0, 0], ["Sn", "3b", 0, 0, 0.5], ["Se", "6c", 0, 0, 0.2513]], "relaxed_in": "r²SCAN+rVV10", "starting_structure": "a calculated one from the Alexandria database"}, "ground_state": {"method": "r²SCAN+rVV10", "program": "our DFT code", "energy_above_hull_meV_per_atom": 93, "magnetic_order": "none"}, "run_times": {"this_property": ["Our DFT code, r²SCAN+rVV10 single point with Bader charges (4 atoms, 2,048 k-points): 39 s on 4 vCPUs (Intel Xeon)."]}}